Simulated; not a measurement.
{"formula": "BaPdV2O8", "space_group": "P-3", "property": "effective masses", "method": {"name": "r²SCAN without spin–orbit coupling or phonons, as the bare bands' conductivity masses, averaged over each edge's carriers at 300 K", "program": "The DFT code and BoltzTraP2 26.3.1"}, "notes": ["A carrier's mass is the harmonic mean over directions.", "The distance to the next band is the least at one k-point, among the states within 0.1 eV of the edge.", "Coordinates of k are in the reciprocal axes of the conventional cell.", "The remaining notes are on the crystal's structure and ground state.", "In our tests on thirteen oxides of pentavalent V, the gap in r²SCAN was from 13% narrower than the measured one to 30% wider, and more often wider."], "caution": "Some of these results are doubtful; see the notes after them.", "structure": {"cell": {"a": 5.148, "c": 7.414}, "sites": [["Ba", "1a", 0, 0, 0], ["Pd", "1b", 0, 0, 0.5], ["V", "2d", "1/3", "2/3", 0.2785], ["O", "2d", "1/3", "2/3", 0.0553], ["O", "6g", 0.0368, 0.3176, 0.3366]], "relaxed_in": "r²SCAN", "starting_structure": "a calculated one from the Alexandria database"}, "values": {"electron_mass_mₑ": 8.2, "electron_masses_by_direction_mₑ": {"in the ab plane": 5.9, "along c": 34}, "electron_density_of_states_mass_mₑ": 16, "effective_density_of_conduction_states_at_300_K_per_cm3": 1.7e+21, "conduction_bottom_at": "near k = (0.32, −0.13, 0.24)", "distance_to_the_next_conduction_band_eV": 0.0, "hole_mass_mₑ": 3.1, "hole_masses_by_direction_mₑ": {"in the ab plane": 5.1, "along c": 1.8}, "hole_density_of_states_mass_mₑ": 5.1, "effective_density_of_valence_states_at_300_K_per_cm3": 2.9e+20, "valence_top_at": "near k = (0.66, −0.34, 0.42)", "distance_to_the_next_valence_band_eV": 0.1}, "ground_state": {"method": "r²SCAN", "program": "dft", "energy_above_hull_meV_per_atom": 23, "magnetic_order": "none"}, "notes_on_the_results": {"on_the_method": {"known_error": "We have no test on bands as narrow as its electrons' and holes', whose masses depend strongly on the functional, and whose real carriers often hop as small polarons."}}, "run_times": {"this_property": ["r²SCAN single point with band energies, 2 runs (12 atoms, 75 k-points): 7 s (bands at 2 k-points) and 12 s (bands at 68 k-points) on 4 vCPUs (AMD EPYC).", "r²SCAN single point with band energies, 3 runs (12 atoms, 75 k-points): from 9 s (bands at 282 k-points) to 18 s (bands at 320 k-points) on 16 vCPUs (AMD EPYC), summing to 41 s.", "BoltzTraP2, band interpolation and Boltzmann transport (12 atoms, 5 bands, 310 irreducible k-points): 5 s on 4 vCPUs (AMD EPYC).", "Together these used 13 vCPU-minutes."]}}